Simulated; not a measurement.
{"material": "amorphous SiO₂/largely crystalline HfO₂ with an oxide layer of 50% P and 50% Y", "family": "dipole layers between amorphous silica and largely crystalline hafnia", "design": {"dopant": "P", "codopant": "Y", "share": 50}, "added_cations_1e14_per_cm2": {"P": 3.63, "Y": 3.63}, "method": "Learned potentials made this structure. NEP89 quenched the two films, and PET-MAD relaxed them, and then, with every mass set to 25 u, melted the middle of the stack at 5000 K, held it at 3200 K for 4.5 ps, cooled it to 1400 K in 9 ps and then to 100 K, and relaxed it. r²SCAN at 500 eV (PAW, Γ point, dipole correction) then relaxed it for up to 12 steps, towards 0.12 eV/Å. Atoms tagged 0 stayed where the potentials put them, and those tagged 2 moved as one body. A threshold shift is the vacuum step of a blank, which is the same stack with a layer of HfO₂, less this stack's. In trials with P alone, no chain of bonds joined the silica to the hafnia in 3 of 16 cells. The shift of such a cell is that of two separate faces with the oxide between them, and not of a bonded gate stack.", "check_against_measurements": "This method missed its check: for six elements, differences between mean shifts were 0.32 V off, where 0.25 was allowed and predicting no change gives 0.44. That supports a large change's direction, and not its size. The other quantities are unchecked. No measured shift was compared for P. Measured with Y alone, in other stacks: −0.14 V for 0.1 nm of its oxide, and −0.22 V for 0.7 nm (Zheng et al., IEEE Transactions on Electron Devices, 2022).", "limits": "There is no silicon channel, gate metal or fixed charge, and the layer was put at the interface by hand. The potentials have no explicit long-range electrostatics. PET-MAD's energies favour large dipoles more than r²SCAN's do, so it probably exaggerates differences between layers. The slab's free faces can set its gap.", "note": "This is one small glass. Its step scatters by about 0.8 V from glass to glass, so only the mean of many is a prediction. A state's shares are as the DFT code divides it among the atoms, and another division would give other shares.", "caution": "Some of these results are doubtful; see the notes after them.", "zero_of_the_shifts": "The blank only adds HfO₂ to HfO₂, which should shift nothing, yet its vacuum step lies 0.26 ± 0.05 V from that of the stack with no layer, for an unknown cause. So the zero of these shifts is unsure by about that much, and those from the blank were mostly more negative than the measured ones.", "threshold_shift_of_all_cells_V": {"mean": -0.352, "standard_error": 0.103, "cells": 126, "mean_from_the_stack_with_no_layer": -0.091}, "r2SCAN": {"vacuum_step_hafnia_less_silica_eV": -2.885, "slab_gap_eV": 2.907, "highest_filled_state_shares": {"O": 0.95, "Si": 0.02, "Hf": 0.0, "P": 0.0, "Y": 0.03}, "lowest_empty_state_shares": {"O": 0.39, "Si": 0.0, "Hf": 0.61, "P": 0.0, "Y": 0.0}, "threshold_shift_V": 1.277, "largest_force_left_eV_per_angstrom": 0.1, "dopants": {"P": {"effective_coordination_number": 3.87, "oxygen_bond_angstrom": 1.538, "share_of_its_oxygens_on_Si": 0.31, "share_of_its_oxygens_on_Hf": 0.31}, "Y": {"effective_coordination_number": 4.62, "oxygen_bond_angstrom": 2.228, "share_of_its_oxygens_on_Si": 0.25, "share_of_its_oxygens_on_Hf": 0.38}}, "Si_O_Si_bridges": 43, "oxygens_on_one_Si": 10, "O_O_bonds": 0}, "structure_from_the_learned_potentials": {"cell_angstrom": [10.5, 10.5, 30.0], "elements": "O O O Si O Si O Si O O O Si Si O Si O Si O O Si O O O Si Si O O O Si Si O Si O Si O Si O Si O Si O O Si O Si O O O O Si O O O O O O O O O O Si O Si O Si O O O O O Si O Hf Hf O Hf O O O O O O Hf O Hf Hf O Hf O Hf O O O O O Hf Hf Hf O O Hf O Hf O O O O Hf Hf O O O Hf O O O Hf O O Hf O O O Hf O O O O O O Hf O Hf O O O Hf O O Hf O O Hf O P O O O O O O P Y O Y O O O P O O O O Y O Y O P", "tags": "111010011010001111101001000000111001010101100100101101010011110010001110222112122122121111221112111212121121212122121122212221212111212212121221111111111111111111111111", "positions_angstrom": [[2.36, 5.456, 9.871], [4.88, 2.016, 12.758], [4.7, 0.144, 10.063], [3.048, 6.274, 8.664], [6.158, 8.523, 10.135], [3.704, 4.766, 6.198], [3.866, 1.414, 7.709], [6.128, 3.05, 12.81], [8.704, 0.304, 12.434], [5.513, 8.206, 5.584], [5.867, 5.948, 10.025], [8.765, 9.824, 6.516], [5.03, 0.634, 8.525], [2.208, 0.648, 5.76], [0.161, 7.858, 10.795], [7.641, 2.578, 12.486], [5.662, 7.299, 9.206], [7.146, 0.69, 14.624], [8.365, 1.5, 10.065], [8.962, 6.721, 6.707], [7.99, 3.259, 15.826], [8.94, 5.704, 7.987], [10.147, 10.12, 5.672], [0.828, 5.03, 10.209], [7.987, 1.631, 8.503], [7.657, 6.452, 5.737], [0.04, 3.918, 9.144], [5.44, 9.821, 7.634], [5.764, 9.775, 6.027], [8.961, 4.293, 8.784], [4.049, 8.701, 11.827], [7.524, 10.182, 13.371], [1.009, 0.624, 9.962], [3.611, 1.467, 6.108], [2.461, 5.691, 5.595], [5.298, 9.507, 11.115], [8.666, 0.412, 7.706], [2.184, 5.185, 12.889], [1.766, 6.825, 7.842], [0.786, 9.636, 9.352], [6.324, 6.992, 7.781], [8.005, 4.383, 10.084], [3.309, 2.376, 12.9], [6.371, 1.542, 8.576], [6.106, 6.777, 6.175], [1.361, 5.617, 14.201], [8.414, 3.063, 7.854], [5.112, 5.533, 5.772], [1.614, 8.48, 10.18], [1.471, 6.856, 6.233], [8.077, 8.85, 14.036], [9.846, 8.995, 9.861], [4.819, 0.511, 5.432], [3.135, 3.92, 13.298], [8.879, 8.308, 7.112], [5.842, 4.167, 11.717], [3.632, 4.993, 7.819], [3.628, 3.132, 5.786], [10.4, 6.357, 10.204], [10.21, 2.296, 11.593], [8.702, 1.685, 11.617], [6.251, 10.031, 12.315], [1.202, 9.896, 6.178], [1.726, 8.403, 5.699], [6.902, 5.187, 10.994], [1.096, 9.805, 7.783], [4.09, 7.516, 8.862], [7.354, 10.024, 5.7], [1.082, 4.638, 11.788], [2.453, 2.126, 11.54], [1.031, 1.38, 11.361], [10.402, 6.494, 5.966], [4.144, 9.337, 24.134], [9.401, 9.332, 24.146], [5.291, 0.584, 24.568], [2.838, 9.447, 20.427], [2.084, 4.131, 20.792], [0.365, 2.332, 22.75], [6.782, 5.568, 15.762], [5.616, 5.836, 22.749], [5.287, 4.087, 24.564], [7.015, 7.429, 20.883], [4.14, 5.834, 24.134], [8.147, 2.333, 22.563], [5.796, 7.45, 19.149], [1.482, 0.584, 23.032], [7.055, 4.072, 20.75], [7.483, 1.27, 16.457], [1.471, 9.31, 18.972], [8.447, 5.83, 20.301], [0.368, 9.334, 22.751], [8.142, 5.836, 22.563], [1.675, 0.584, 20.982], [9.65, 3.734, 20.183], [1.892, 5.921, 18.764], [1.477, 7.583, 23.028], [3.018, 6.018, 20.431], [2.817, 2.172, 20.408], [6.712, 9.35, 19.2], [2.851, 0.589, 24.507], [0.512, 7.497, 18.75], [0.044, 7.579, 24.562], [0.685, 4.143, 18.798], [5.286, 7.585, 24.565], [4.034, 10.038, 18.707], [6.942, 0.678, 20.986], [8.105, 0.585, 24.525], [5.62, 0.726, 19.432], [4.141, 2.334, 24.136], [4.196, 7.805, 20.294], [2.89, 5.831, 22.545], [9.119, 0.55, 16.992], [1.478, 4.082, 23.029], [2.896, 9.345, 22.547], [4.188, 0.557, 20.823], [5.622, 9.337, 22.755], [8.443, 2.192, 20.444], [4.62, 2.627, 19.423], [2.847, 4.086, 24.503], [9.399, 2.33, 24.146], [0.362, 5.831, 22.746], [9.445, 7.864, 20.084], [8.102, 7.585, 24.52], [6.732, 4.085, 23.045], [0.044, 4.081, 24.564], [0.235, 8.251, 16.96], [2.894, 2.332, 22.546], [9.364, 0.492, 20.083], [2.848, 7.586, 24.497], [5.674, 0.291, 17.179], [8.261, 9.397, 20.485], [7.18, 2.142, 18.768], [9.396, 5.83, 24.145], [7.111, 5.86, 18.784], [8.101, 4.084, 24.519], [8.151, 9.342, 22.564], [5.989, 4.033, 18.943], [0.048, 0.582, 24.567], [1.709, 7.568, 20.883], [6.736, 0.586, 23.049], [4.672, 5.494, 19.368], [5.621, 2.335, 22.756], [6.731, 7.586, 23.046], [1.633, 2.306, 18.828], [3.758, 7.696, 13.041], [0.897, 10.253, 15.015], [0.968, 0.339, 12.644], [0.029, 7.893, 12.363], [3.176, 6.381, 12.339], [2.683, 1.381, 14.073], [9.319, 6.235, 14.755], [6.661, 4.09, 15.709], [10.201, 4.31, 14.997], [5.09, 7.366, 13.675], [0.722, 10.416, 17.223], [5.081, 8.28, 17.338], [7.626, 6.06, 12.086], [2.659, 8.224, 13.912], [1.165, 0.919, 14.082], [3.322, 9.956, 16.337], [0.328, 2.138, 14.397], [0.279, 3.985, 16.967], [5.816, 3.553, 16.888], [0.399, 7.763, 14.441], [6.035, 3.651, 14.35], [7.338, 6.878, 13.996], [9.848, 5.795, 18.885], [4.475, 9.701, 17.22]]}, "structure_after_r2SCAN": {"cell_angstrom": [10.5, 10.5, 30.0], "elements": "O O O Si O Si O Si O O O Si Si O Si O Si O O Si O O O Si Si O O O Si Si O Si O Si O Si O Si O Si O O Si O Si O O O O Si O O O O O O O O O O Si O Si O Si O O O O O Si O Hf Hf O Hf O O O O O O Hf O Hf Hf O Hf O Hf O O O O O Hf Hf Hf O O Hf O Hf O O O O Hf Hf O O O Hf O O O Hf O O Hf O O O Hf O O O O O O Hf O Hf O O O Hf O O Hf O O Hf O P O O O O O O P Y O Y O O O P O O O O Y O Y O P", "tags": "111010011010001111101001000000111001010101100100101101010011110010001110222112122122121111221112111212121121212122121122212221212111212212121221111111111111111111111111", "positions_angstrom": [[2.36, 5.442, 9.865], [4.949, 1.941, 12.775], [4.689, 0.144, 10.058], [3.048, 6.274, 8.664], [6.179, 8.529, 10.095], [3.704, 4.766, 6.198], [3.866, 1.414, 7.709], [6.199, 2.963, 12.672], [8.772, 0.191, 12.325], [5.513, 8.206, 5.584], [5.866, 5.969, 10.051], [8.765, 9.824, 6.516], [5.03, 0.634, 8.525], [2.208, 0.648, 5.76], [0.146, 7.824, 10.767], [7.73, 2.519, 12.43], [5.662, 7.297, 9.195], [7.225, 0.701, 14.428], [8.43, 1.499, 10.038], [8.962, 6.721, 6.707], [8.184, 3.298, 15.518], [8.94, 5.704, 7.987], [10.147, 10.12, 5.672], [0.835, 5.0, 10.197], [7.987, 1.631, 8.503], [7.657, 6.452, 5.737], [0.04, 3.918, 9.144], [5.44, 9.821, 7.634], [5.764, 9.775, 6.027], [8.961, 4.293, 8.784], [4.065, 8.688, 11.79], [7.568, 10.107, 13.252], [1.078, 0.535, 10.014], [3.611, 1.467, 6.108], [2.461, 5.691, 5.595], [5.304, 9.494, 11.067], [8.666, 0.412, 7.706], [2.26, 5.166, 12.828], [1.766, 6.825, 7.842], [0.806, 9.584, 9.343], [6.324, 6.992, 7.781], [8.032, 4.402, 10.087], [3.393, 2.357, 12.897], [6.371, 1.542, 8.576], [6.106, 6.777, 6.175], [1.435, 5.617, 14.137], [8.414, 3.063, 7.854], [5.112, 5.533, 5.772], [1.614, 8.412, 10.169], [1.471, 6.856, 6.233], [8.064, 8.79, 13.984], [9.853, 8.961, 9.828], [4.819, 0.511, 5.432], [3.228, 3.916, 13.242], [8.879, 8.308, 7.112], [5.836, 3.963, 11.495], [3.632, 4.993, 7.819], [3.628, 3.132, 5.786], [10.391, 6.312, 10.221], [10.3, 2.198, 11.616], [8.787, 1.61, 11.578], [6.278, 10.009, 12.245], [1.202, 9.896, 6.178], [1.726, 8.403, 5.699], [6.87, 5.122, 10.968], [1.096, 9.805, 7.783], [4.09, 7.516, 8.862], [7.354, 10.024, 5.7], [1.116, 4.596, 11.781], [2.524, 2.054, 11.566], [1.117, 1.272, 11.416], [10.402, 6.494, 5.966], [4.506, 8.981, 23.798], [9.763, 8.976, 23.81], [5.653, 0.228, 24.232], [3.197, 9.084, 20.059], [2.397, 3.778, 20.45], [0.727, 1.976, 22.413], [6.724, 5.456, 15.816], [5.978, 5.48, 22.413], [5.649, 3.731, 24.227], [7.352, 7.078, 20.564], [4.502, 5.477, 23.797], [8.509, 1.976, 22.227], [6.136, 7.08, 18.807], [1.844, 0.228, 22.695], [7.358, 3.706, 20.485], [7.639, 1.288, 16.21], [1.806, 8.988, 18.667], [8.78, 5.48, 19.997], [0.73, 8.978, 22.414], [8.504, 5.48, 22.226], [1.995, 0.223, 20.652], [9.93, 3.426, 19.86], [2.191, 5.615, 18.41], [1.839, 7.227, 22.691], [3.309, 5.679, 20.07], [3.088, 1.821, 20.05], [7.011, 8.993, 18.949], [3.213, 0.233, 24.17], [0.783, 7.227, 18.441], [0.406, 7.222, 24.225], [0.964, 3.863, 18.438], [5.649, 7.228, 24.228], [4.351, 9.696, 18.262], [7.303, 0.338, 20.657], [8.467, 0.228, 24.188], [5.934, 0.375, 19.103], [4.504, 1.977, 23.8], [4.515, 7.455, 19.917], [3.252, 5.474, 22.208], [9.243, 0.542, 16.777], [1.84, 3.726, 22.692], [3.258, 8.989, 22.21], [4.494, 0.184, 20.458], [5.984, 8.981, 22.418], [8.766, 1.856, 20.104], [4.887, 2.281, 19.118], [3.209, 3.729, 24.166], [9.761, 1.974, 23.809], [0.724, 5.475, 22.409], [9.782, 7.531, 19.835], [8.464, 7.229, 24.183], [7.094, 3.729, 22.709], [0.406, 3.725, 24.227], [0.238, 8.13, 16.833], [3.256, 1.976, 22.209], [9.684, 0.147, 19.601], [3.21, 7.23, 24.16], [6.129, 0.011, 16.977], [8.579, 9.057, 20.153], [7.454, 1.874, 18.511], [9.758, 5.474, 23.808], [7.442, 5.469, 18.51], [8.463, 3.727, 24.183], [8.513, 8.986, 22.227], [6.272, 3.693, 18.694], [0.41, 0.225, 24.23], [2.045, 7.228, 20.568], [7.098, 0.229, 22.712], [4.975, 5.16, 19.057], [5.983, 1.978, 22.419], [7.094, 7.229, 22.71], [1.809, 1.916, 18.51], [3.761, 7.687, 12.991], [1.141, 10.31, 15.178], [1.107, 0.25, 12.729], [-0.026, 7.881, 12.329], [3.236, 6.358, 12.269], [2.772, 1.442, 14.126], [9.325, 6.168, 14.704], [6.792, 4.003, 15.519], [10.266, 4.259, 14.731], [5.071, 7.367, 13.669], [0.697, 10.416, 17.339], [5.595, 7.964, 17.019], [7.51, 5.872, 12.201], [2.612, 8.186, 13.81], [1.288, 0.905, 14.142], [4.072, 9.612, 15.703], [0.359, 2.069, 14.327], [0.48, 3.71, 16.659], [6.08, 3.166, 16.636], [0.402, 7.715, 14.375], [6.146, 3.729, 14.147], [7.29, 6.828, 14.044], [10.161, 5.493, 18.586], [4.969, 9.379, 16.819]]}, "notes_on_the_results": {"known_limit": "The melt's height was fixed by an assumed volume for each oxide, mostly near its crystal's, so the added thickness largely repeats that input, and says little about which volumes suit a glass. Also, the blank's own HfO₂ opens about two Si–O–Si bridges a cell, and leaves about four more oxygens on one Si, so a gain in bridges against the blank needn't mean that a layer makes any. "}, "run_times": ["melt and quench of 2 cells with the learned potential PET-MAD, 64 runs (168 atoms): 2,067 to 4,628 s each on 4 vCPUs (AMD EPYC, Intel Xeon).", "r²SCAN relaxation, 128 runs (168 atoms): 126 to 1,154 s each on 16 vCPUs (AMD EPYC, Intel Xeon).", "HSE06 single point, 4 runs (168 atoms): 426 to 1,003 s each on 16 vCPUs (AMD EPYC, Intel Xeon)."]}